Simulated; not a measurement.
{"formula": "Hf2SnC", "space_group": "R-3m", "property": "plasma frequency and Fermi velocity", "method": {"name": "r²SCAN", "program": "The DFT code and BoltzTraP2 26.3.1", "known_error": "In our tests on 28 metals, its plasma frequencies missed the measured ones by 13% in the median and were mostly too high, most of all in the magnets Fe and FeSn, at 1.7 and 2.6 times the measured."}, "notes": ["BoltzTraP2 interpolated the bands from 968 irreducible k-points. The sums over the Fermi surface are at 300 K, without spin–orbit coupling. The plasma frequency is Drude's, unscreened. All electrons are taken to have one mean free path λ, which isn't calculated. Correlations that make electrons heavier are left out."], "caution": "The crystal's structure or ground state is in some doubt; see the notes after the results.", "structure": {"cell": {"a": 3.35, "c": 21.649}, "sites": [["Hf", "6c", 0, 0, 0.222], ["Sn", "3a", 0, 0, 0], ["C", "3b", 0, 0, 0.5]], "relaxed_in": "r²SCAN", "starting_structure": "a calculated one from the Alexandria database"}, "values": {"plasma_frequency_eV": 5.32, "rms_fermi_velocity_1e5_m_per_s": 6.54, "resistivity_times_mean_free_path_1e-16_ohm_m2": 12.3, "lowest_plasma_frequency_eV": 3.2, "highest_plasma_frequency_eV": 6.11, "resistivity_times_mean_free_path_along_best_axis_1e-16_ohm_m2": 9.49, "resistivity_times_mean_free_path_along_worst_axis_1e-16_ohm_m2": 29.5}, "ground_state": {"method": "r²SCAN", "program": "dft", "energy_above_hull_meV_per_atom": 65, "magnetic_order": "none"}, "notes_on_the_results": {"notes": ["The plasma frequency is 6.11 eV in the ab plane and 3.20 along c, with a root mean square of 5.32. On their own k-mesh, these sums have 0.44 states per eV and atom at the Fermi level.", "The resistivity times λ is 9.49 × 10⁻¹⁶ Ω m² in the ab plane and 29.5 along c, with a harmonic mean of 12.3.", "The remaining notes are on the crystal's structure and ground state.", "The crystal lies 65 meV per atom above another structure of this formula, one from the Materials Project in space group P6_3/mmc."]}, "run_times": {"this_property": ["r²SCAN single point with band energies, 4 runs (4 atoms, 722 k-points): from 16 s (bands at 132 k-points) to 29 s (bands at 320 k-points) on 4 vCPUs (Intel Xeon), summing to 91 s.", "r²SCAN single point with band energies (4 atoms, 722 k-points, bands at 968 k-points): 10 s on 16 vCPUs (Intel Xeon).", "BoltzTraP2, band interpolation and Boltzmann transport, 3 runs (4 atoms, 4 bands): from 12 s (132 irreducible k-points) to 22 s (968 irreducible k-points) on 4 vCPUs (AMD EPYC), summing to 49 s.", "Together these used 12 vCPU-minutes."]}}